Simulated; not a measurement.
{"formula": "BaZr(PO4)2", "space_group": "P-3", "property": "effective masses", "method": {"name": "r²SCAN without spin–orbit coupling or phonons, as the bare bands' conductivity masses, averaged over each edge's carriers at 300 K", "program": "The DFT code and BoltzTraP2 26.3.1"}, "notes": ["A carrier's mass is the harmonic mean over directions.", "The distance to the next band is the least at one k-point, among the states within 0.1 eV of the edge.", "The remaining notes are on the crystal's structure and ground state.", "The gap in r²SCAN is typically 20 to 30% too narrow, by our tests."], "caution": "Some of these results are doubtful; see the notes after them.", "structure": {"cell": {"a": 5.143, "c": 7.669}, "sites": [["Ba", "1a", 0, 0, 0], ["Zr", "1b", 0, 0, 0.5], ["P", "2d", "1/3", "2/3", 0.2605], ["O", "2d", "1/3", "2/3", 0.064], ["O", "6g", 0.1028, 0.3532, 0.3313]], "relaxed_in": "r²SCAN", "starting_structure": "a calculated one from the Alexandria database"}, "values": {"electron_mass_mₑ": 3.7, "electron_masses_by_direction_mₑ": {"in the ab plane": 2.9, "along c": 8.6}, "electron_density_of_states_mass_mₑ": 5.4, "effective_density_of_conduction_states_at_300_K_per_cm3": 3.2e+20, "conduction_bottom_at": "Γ", "distance_to_the_next_conduction_band_eV": 0.04, "hole_mass_mₑ": 6.5, "hole_masses_by_direction_mₑ": {"in the ab plane": 5.3, "along c": 12}, "hole_density_of_states_mass_mₑ": 14, "effective_density_of_valence_states_at_300_K_per_cm3": 1.3e+21, "valence_top_at": "A", "distance_to_the_next_valence_band_eV": 0.0}, "ground_state": {"method": "r²SCAN", "program": "dft", "energy_above_hull_meV_per_atom": 0, "magnetic_order": "none"}, "notes_on_the_results": {"notes": ["Two bands meet at the valence top, to within 5 meV."], "on_the_method": {"known_error": "We have no test on bands as narrow as its electrons' and holes', whose masses depend strongly on the functional, and whose real carriers often hop as small polarons."}}, "run_times": {"this_property": ["r²SCAN single point with band energies, 2 runs (12 atoms, 75 k-points): 7 s (bands at 1 k-point) and 14 s (bands at 68 k-points) on 4 vCPUs (AMD EPYC).", "r²SCAN single point with band energies, 4 runs (12 atoms, 75 k-points): from 7 s to 10 s (both of those: bands at 320 k-points) on 16 vCPUs (AMD EPYC), summing to 33 s.", "BoltzTraP2, band interpolation and Boltzmann transport (12 atoms, 7 bands, 439 irreducible k-points): 11 s on 4 vCPUs (AMD EPYC).", "Together these used 11 vCPU-minutes."]}}